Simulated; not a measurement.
{"material": "amorphous SiO₂/largely crystalline HfO₂ with an oxide layer of 75% Al and 25% Sr", "family": "dipole layers between amorphous silica and largely crystalline hafnia", "design": {"dopant": "Al", "codopant": "Sr", "share": 25}, "added_cations_1e14_per_cm2": {"Al": 5.44, "Sr": 1.81}, "method": "Learned potentials made this structure. NEP89 quenched the two films, and PET-MAD relaxed them, and then, with every mass set to 25 u, melted the middle of the stack at 5000 K, held it at 3200 K for 4.5 ps, cooled it to 1400 K in 9 ps and then to 100 K, and relaxed it. r²SCAN at 500 eV (PAW, Γ point, dipole correction) then relaxed it for up to 12 steps, towards 0.12 eV/Å. Atoms tagged 0 stayed where the potentials put them, and those tagged 2 moved as one body. The undoped stacks' and crystalline oxides' values were calculated beforehand in the DFT code, with the same PAW files. A threshold shift is the vacuum step of a blank, which is the same stack with a layer of HfO₂, less this stack's.", "check_against_measurements": "This method missed its check: for six elements, differences between mean shifts were 0.32 V off, where 0.25 was allowed and predicting no change gives 0.44. That supports a large change's direction, and not its size. The other quantities are unchecked. Measured with Al alone, in other stacks: +40 mV for each 10¹⁴/cm² (Suarez-Segovia et al., IEEE Electron Device Letters), and +0.12 V for 0.56 nm of its oxide (Zheng et al., IEEE Transactions on Electron Devices, 2022). Measured with Sr alone, in other stacks: the most negative of five caps of unknown dose (Kirsch et al., Applied Physics Letters, 2008), whose shifts were 0.25 to 0.6 V in size (Sivasubramani et al., VLSI Symposium 2007).", "limits": "There is no silicon channel, gate metal or fixed charge, and the layer was put at the interface by hand. The potentials have no explicit long-range electrostatics. PET-MAD's energies favour large dipoles more than r²SCAN's do, so it probably exaggerates differences between layers. The slab's free faces can set its gap. The melt's height is fixed by an assumed volume for each oxide, which the added thickness mostly repeats.", "note": "This is one small glass. Its step scatters from glass to glass by 0.6 to 1.2 V, depending on the layer, so only the mean of many is a prediction. A state's shares are as the DFT code divides it among the atoms, and another division would give other shares.", "zero_of_the_shifts": "The blank only adds HfO₂ to HfO₂, which should shift nothing, yet its vacuum step lies 0.26 ± 0.05 V from that of the stack with no layer, for an unknown cause. So the zero of these shifts is unsure by about that much, and those from the blank were mostly more negative than the measured ones. This layer's mean shift is negative from the blank and positive from the stack with no layer, so the calculation doesn't show which way it moves a threshold.", "threshold_shift_of_all_cells_V": {"mean": -0.218, "standard_error": 0.081, "cells": 128, "mean_from_the_stack_with_no_layer": 0.046}, "r2SCAN": {"vacuum_step_hafnia_less_silica_eV": -3.123, "slab_gap_eV": 2.958, "highest_filled_state_shares": {"O": 0.94, "Si": 0.05, "Hf": 0.0, "Al": 0.0, "Sr": 0.0}, "lowest_empty_state_shares": {"O": 0.45, "Si": 0.0, "Hf": 0.55, "Al": 0.0, "Sr": 0.0}, "threshold_shift_V": 2.032, "largest_force_left_eV_per_angstrom": 0.089, "dopants": {"Al": {"effective_coordination_number": 4.23, "oxygen_bond_angstrom": 1.805, "share_of_its_oxygens_on_Si": 0.14, "share_of_its_oxygens_on_Hf": 0.9}, "Sr": {"effective_coordination_number": 4.95, "oxygen_bond_angstrom": 2.541, "share_of_its_oxygens_on_Si": 0.36, "share_of_its_oxygens_on_Hf": 0.73}}, "Si_O_Si_bridges": 45, "oxygens_on_one_Si": 7, "O_O_bonds": 0}, "structure_from_the_learned_potentials": {"cell_angstrom": [10.5, 10.5, 29.0], "elements": "O O O Si O O Si Si O O O O O O Si O O Si Si O O O Si O O Si Si Si Si O O O Si Si O O O O O O O O O Si O Si O O O O O O Si Si Si O Si O Si O Si O O Si O Si Si O O O O O O O Hf Hf O O O Hf O O O Hf O Hf Hf O O O O Hf O Hf O O Hf O Hf O Hf O O Hf O Hf O O O O O O Hf O O O O Hf Hf Hf O O O O O Hf O Hf O O O Hf Hf Hf O O Hf O Hf O O O O O O Al O Al Al Al O O O O Sr O O O Sr O O Al Al", "tags": "0101010001001100011110011111000000101000011100110011001110000000111100112121111221111222211111112111122221221222211122112221111212112112212211211111111111111111111", "positions_angstrom": [[1.491, 1.993, 8.975], [2.211, 4.277, 10.268], [9.067, 2.102, 5.469], [4.622, 9.305, 12.008], [9.126, 8.83, 7.627], [3.773, 6.504, 10.787], [10.117, 4.784, 8.351], [3.852, 3.66, 6.638], [1.049, 8.034, 7.694], [4.816, 8.726, 10.497], [8.272, 7.332, 5.626], [5.706, 0.946, 8.196], [7.184, 2.198, 9.851], [0.195, 10.206, 9.142], [5.2, 6.271, 7.253], [8.322, 10.027, 5.432], [3.523, 3.583, 8.198], [0.533, 1.071, 9.905], [2.716, 5.417, 11.275], [1.368, 6.274, 11.609], [8.439, 8.855, 11.928], [2.605, 4.09, 5.726], [10.39, 8.672, 8.629], [1.295, 0.896, 11.333], [9.215, 6.258, 11.999], [8.319, 2.298, 10.994], [7.482, 10.116, 11.591], [9.639, 4.751, 11.514], [1.323, 4.971, 6.1], [8.034, 4.657, 5.823], [4.728, 7.453, 6.247], [4.507, 6.543, 8.7], [7.152, 0.854, 8.947], [3.943, 8.838, 6.543], [2.288, 8.316, 10.135], [4.949, 4.838, 6.548], [10.029, 4.808, 9.94], [9.481, 3.463, 7.647], [6.614, 1.457, 5.75], [8.233, 0.871, 7.728], [0.058, 4.29, 5.361], [7.368, 10.122, 9.965], [3.629, 4.722, 12.464], [3.766, 7.852, 9.512], [1.112, 4.947, 7.728], [1.286, 8.006, 6.081], [9.711, 1.928, 10.267], [3.51, 2.121, 10.628], [4.82, 10.1, 6.116], [6.773, 6.34, 7.514], [8.238, 3.834, 11.533], [10.305, 7.812, 10.005], [9.26, 3.594, 6.03], [5.319, 1.043, 6.606], [2.716, 2.977, 9.46], [4.323, 8.069, 13.032], [2.757, 1.364, 11.881], [9.29, 6.03, 7.711], [9.034, 8.709, 6.002], [0.013, 8.662, 5.353], [8.076, 6.075, 6.63], [2.578, 8.879, 5.692], [1.52, 6.485, 5.603], [8.101, 0.973, 6.105], [6.099, 9.895, 12.371], [1.082, 7.803, 11.062], [8.726, 7.565, 12.836], [0.85, 8.711, 12.372], [3.565, 8.89, 8.122], [4.25, 2.17, 6.21], [3.595, 0.03, 12.233], [8.065, 1.074, 12.066], [6.761, 5.294, 22.941], [10.337, 5.036, 21.018], [4.049, 5.531, 23.041], [0.978, 8.124, 18.169], [9.708, 5.693, 15.507], [7.168, 5.364, 15.764], [7.577, 7.922, 16.349], [4.166, 1.628, 23.08], [8.073, 0.179, 23.083], [7.701, 2.372, 17.064], [4.404, 5.591, 17.895], [7.745, 8.177, 18.256], [9.773, 4.213, 18.009], [6.831, 7.221, 22.254], [1.267, 3.487, 21.472], [5.128, 7.244, 23.474], [10.347, 3.411, 23.06], [9.534, 7.973, 14.213], [0.793, 9.745, 19.593], [8.657, 3.882, 16.024], [7.412, 6.983, 13.616], [2.603, 5.212, 18.493], [8.191, 1.265, 20.617], [1.611, 3.763, 19.558], [9.424, 9.001, 22.876], [1.847, 7.163, 14.617], [4.464, 9.568, 19.143], [7.321, 3.758, 19.81], [9.695, 0.388, 19.421], [7.89, 7.979, 23.647], [8.176, 6.104, 21.11], [9.039, 5.031, 22.634], [5.556, 1.878, 21.647], [6.769, 2.09, 18.76], [2.58, 2.037, 21.998], [4.76, 5.318, 21.226], [10.499, 1.493, 18.136], [2.195, 4.943, 22.478], [2.844, 10.42, 23.24], [8.348, 8.934, 21.165], [6.251, 3.799, 21.492], [2.922, 8.758, 17.97], [3.316, 9.655, 20.839], [5.033, 2.74, 18.395], [10.122, 6.691, 23.12], [4.039, 8.858, 22.71], [5.638, 6.456, 16.675], [0.369, 2.647, 14.016], [4.496, 3.578, 23.555], [5.357, 10.438, 23.2], [7.884, 3.218, 22.539], [4.62, 8.118, 15.951], [9.596, 7.304, 18.792], [8.821, 5.417, 19.278], [2.447, 3.315, 17.352], [9.251, 1.723, 22.417], [8.351, 10.114, 18.203], [0.072, 0.273, 23.028], [0.052, 2.854, 16.04], [3.46, 3.996, 14.334], [6.693, 0.038, 21.574], [0.872, 9.135, 14.324], [7.275, 6.138, 18.314], [2.742, 7.271, 22.936], [1.553, 0.141, 21.507], [0.355, 8.956, 16.508], [1.159, 6.748, 21.729], [5.664, 8.692, 21.307], [0.222, 1.658, 20.903], [1.845, 6.694, 19.775], [0.701, 8.717, 21.843], [5.977, 0.321, 19.57], [2.473, 2.306, 13.21], [8.301, 6.778, 15.19], [2.755, 9.512, 14.927], [3.56, 9.486, 16.439], [0.681, 3.044, 17.718], [0.968, 5.902, 15.452], [5.728, 8.235, 18.43], [8.842, 2.927, 14.344], [0.26, 0.586, 14.247], [1.463, 6.201, 17.181], [9.137, 0.55, 16.032], [4.367, 5.823, 14.927], [1.594, 4.385, 14.76], [4.068, 0.416, 17.386], [5.678, 6.112, 12.164], [0.129, 3.899, 12.441], [4.355, 2.718, 15.494], [3.928, 2.269, 17.116], [3.604, 7.546, 14.554]]}, "structure_after_r2SCAN": {"cell_angstrom": [10.5, 10.5, 29.0], "elements": "O O O Si O O Si Si O O O O O O Si O O Si Si O O O Si O O Si Si Si Si O O O Si Si O O O O O O O O O Si O Si O O O O O O Si Si Si O Si O Si O Si O O Si O Si Si O O O O O O O Hf Hf O O O Hf O O O Hf O Hf Hf O O O O Hf O Hf O O Hf O Hf O Hf O O Hf O Hf O O O O O O Hf O O O O Hf Hf Hf O O O O O Hf O Hf O O O Hf Hf Hf O O Hf O Hf O O O O O O Al O Al Al Al O O O O Sr O O O Sr O O Al Al", "tags": "0101010001001100011110011111000000101000011100110011001110000000111100112121111221111222211111112111122221221222211122112221111212112112212211211111111111111111111", "positions_angstrom": [[1.491, 1.993, 8.975], [2.188, 4.235, 10.271], [9.067, 2.102, 5.469], [4.622, 9.234, 11.998], [9.126, 8.83, 7.627], [3.715, 6.48, 10.747], [10.117, 4.784, 8.351], [3.852, 3.66, 6.638], [1.049, 8.034, 7.694], [4.833, 8.666, 10.486], [8.272, 7.332, 5.626], [5.706, 0.946, 8.196], [7.176, 2.186, 9.869], [0.191, 10.198, 9.148], [5.2, 6.271, 7.253], [8.322, 10.027, 5.432], [3.523, 3.583, 8.198], [0.533, 1.064, 9.898], [2.694, 5.385, 11.264], [1.349, 6.242, 11.602], [8.405, 8.796, 11.887], [2.605, 4.09, 5.726], [10.39, 8.672, 8.629], [1.296, 0.87, 11.323], [9.228, 6.215, 11.978], [8.318, 2.26, 11.007], [7.461, 10.069, 11.564], [9.641, 4.702, 11.513], [1.323, 4.971, 6.1], [8.034, 4.657, 5.823], [4.728, 7.453, 6.247], [4.507, 6.543, 8.7], [7.152, 0.854, 8.947], [3.943, 8.838, 6.543], [2.28, 8.323, 10.143], [4.949, 4.838, 6.548], [10.022, 4.774, 9.941], [9.481, 3.463, 7.647], [6.614, 1.457, 5.75], [8.233, 0.871, 7.728], [0.058, 4.29, 5.361], [7.342, 10.1, 9.945], [3.642, 4.702, 12.426], [3.746, 7.844, 9.494], [1.112, 4.947, 7.728], [1.286, 8.006, 6.081], [9.709, 1.909, 10.28], [3.527, 2.088, 10.608], [4.82, 10.1, 6.116], [6.773, 6.34, 7.514], [8.237, 3.793, 11.552], [10.297, 7.782, 9.984], [9.26, 3.594, 6.03], [5.319, 1.043, 6.606], [2.723, 2.957, 9.453], [4.313, 7.98, 12.988], [2.774, 1.305, 11.844], [9.29, 6.03, 7.711], [9.034, 8.709, 6.002], [0.013, 8.662, 5.353], [8.076, 6.075, 6.63], [2.578, 8.879, 5.692], [1.52, 6.485, 5.603], [8.101, 0.973, 6.105], [6.093, 9.842, 12.377], [1.068, 7.768, 11.04], [8.676, 7.502, 12.791], [0.795, 8.663, 12.349], [3.565, 8.89, 8.122], [4.25, 2.17, 6.21], [3.599, -0.034, 12.192], [8.052, 1.017, 12.055], [6.54, 5.11, 22.814], [10.124, 4.859, 20.901], [3.828, 5.347, 22.914], [0.855, 7.949, 18.07], [9.648, 5.569, 15.383], [7.108, 5.24, 15.681], [7.486, 7.788, 16.261], [3.945, 1.444, 22.954], [7.852, -0.005, 22.956], [7.584, 2.242, 16.958], [4.288, 5.495, 17.822], [7.637, 8.061, 18.159], [9.606, 4.065, 17.927], [6.61, 7.037, 22.128], [1.046, 3.303, 21.345], [4.907, 7.06, 23.347], [10.126, 3.227, 22.933], [9.442, 7.914, 14.186], [0.606, 9.592, 19.471], [8.585, 3.752, 15.929], [7.351, 6.88, 13.517], [2.514, 5.054, 18.409], [8.01, 1.08, 20.486], [1.374, 3.596, 19.43], [9.203, 8.818, 22.749], [1.79, 7.058, 14.569], [4.32, 9.368, 19.062], [7.172, 3.573, 19.721], [9.556, 0.28, 19.24], [7.669, 7.795, 23.521], [7.955, 5.92, 20.983], [8.818, 4.847, 22.508], [5.336, 1.694, 21.521], [6.67, 1.9, 18.65], [2.359, 1.854, 21.872], [4.539, 5.134, 21.099], [10.4, 1.359, 17.985], [1.974, 4.76, 22.351], [2.623, 10.236, 23.113], [8.127, 8.751, 21.039], [6.03, 3.616, 21.366], [2.795, 8.615, 17.865], [3.109, 9.484, 20.727], [4.932, 2.59, 18.383], [9.902, 6.507, 22.994], [3.818, 8.674, 22.583], [5.542, 6.342, 16.588], [0.371, 2.552, 13.995], [4.276, 3.394, 23.428], [5.136, 10.255, 23.074], [7.663, 3.034, 22.412], [4.552, 8.028, 15.887], [9.461, 7.15, 18.712], [8.641, 5.264, 19.168], [2.38, 3.172, 17.322], [9.03, 1.539, 22.29], [8.155, 10.031, 18.065], [-0.149, 0.089, 22.901], [0.015, 2.832, 15.978], [3.472, 3.895, 14.268], [6.472, -0.146, 21.448], [0.806, 9.037, 14.294], [7.12, 6.021, 18.222], [2.522, 7.087, 22.809], [1.332, -0.042, 21.38], [0.231, 8.811, 16.454], [0.938, 6.565, 21.602], [5.443, 8.508, 21.18], [0.011, 1.488, 20.781], [1.715, 6.518, 19.699], [0.48, 8.534, 21.717], [5.802, 0.147, 19.473], [2.499, 2.231, 13.184], [8.217, 6.641, 15.101], [2.693, 9.398, 14.851], [3.48, 9.376, 16.362], [0.583, 2.944, 17.68], [0.914, 5.767, 15.358], [5.623, 8.095, 18.323], [8.807, 2.722, 14.297], [0.243, 0.496, 14.259], [1.363, 6.043, 17.107], [8.894, 0.424, 15.803], [4.301, 5.733, 14.907], [1.622, 4.273, 14.724], [3.959, 0.294, 17.327], [5.715, 6.047, 11.886], [0.116, 3.851, 12.457], [4.361, 2.652, 15.482], [3.859, 2.149, 17.062], [3.552, 7.447, 14.482]]}, "run_times": ["melt and quench of 2 cells with the learned potential PET-MAD, 64 runs (163 atoms): 3,071 to 5,896 s each on 4 vCPUs (AMD EPYC, Intel Xeon).", "r²SCAN relaxation, 128 runs (163 atoms): 116 to 960 s each on 16 vCPUs (AMD EPYC, Intel Xeon).", "HSE06 single point, 4 runs (163 atoms): 497 to 855 s each on 16 vCPUs (AMD EPYC, Intel Xeon)."]}